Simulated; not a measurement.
{"formula": "Bi2MoSbO8", "space_group": "Cmmm", "property": "surface energy and band edges", "of": {"face": "(1 1 1)", "terminations": ["BiO, with O at 0.14 Å beneath it as cut", "O, with Sb at 0.28 Å beneath it as cut"]}, "method": {"name": "r²SCAN+U (U = 2.7 eV on Mo) on a slab", "program": "dft"}, "notes": ["The cut breaks 7.1 Bi–O (2.36 to 2.39 Å), 4.7 Sb–O (2.01 to 2.03 Å) and 2.4 Mo–O (2.10 Å) bonds per nm², for the two new faces together.", "The slab's two sides differ, so its energy and stress are their means, and any pair of numbers is in the order of the terminations.", "With a U, the d or f electrons at a face may have several states, and no other was sought.", "The slab is bare and stoichiometric. A learned potential (PET-OMat) chose its cut.", "The values leave out spin–orbit coupling.", "The remaining notes are on the crystal's structure and ground state.", "The gap in r²SCAN+U may be too narrow, but a U on Mo or W can also open a gap in a crystal that is really a metal.", "r²SCAN+U can choose the wrong magnetic order, or give one to a crystal that really has none.", "A U can give moments to a compound with one d electron that really has none, as it does the metal SrVO₃, and VO₂, whose ions really pair."], "caution": "Some of these results are doubtful; see the notes after them.", "structure": {"cell": {"a": 7.128, "b": 7.236, "c": 6.557}, "sites": [["Bi", "4k", 0, 0, 0.2512], ["Mo", "2b", 0.5, 0, 0], ["Sb", "2c", 0.5, 0, 0.5], ["O", "4g", 0.2423, 0, 0], ["O", "4h", 0.2184, 0, 0.5], ["O", "8n", 0, 0.3266, 0.2569]], "relaxed_in": "r²SCAN+U (U = 2.7 eV on Mo)", "starting_structure": "a calculated one from the Alexandria database", "slab": {"atoms": 120, "thickness_A": 20.1, "surface_cell": {"a": 8.29, "b": 10.16, "gamma": 89.5}}}, "values": {"mean_surface_energy_J_per_m2": null, "ionisation_energy_eV": null, "electron_affinity_eV": null}, "ground_state": {"method": "r²SCAN+U", "program": "dft", "energy_above_hull_meV_per_atom": 143, "magnetic_order": "antiferromagnetic"}, "notes_on_the_results": {"notes": ["As cut, the slab has an electric field inside, from a polar cut or from charge that passes between its sides, and it wasn't relaxed. Another termination of this face needn't have one. Such a field tilts a slab's levels, and makes its energy depend on its thickness. So its figures are unreliable, and none is given as a value."], "on_the_method": {"known_error": "None applies, since it gives no value."}}, "run_times": {"this_property": ["The learned potential PET-OMat, first guess at the structure, which DFT may not use (24 atoms): 11 s on 4 vCPUs (Intel Xeon).", "The learned potential PET-OMat, screening and relaxations of candidate slabs, 4 runs: from 2.1 min (at most 96 atoms, 1 face) to 8.8 min (at most 96 atoms, 8 faces) on 16 vCPUs, summing to 19 min.", "r²SCAN+U relaxation in a fixed cell, 7 runs (spin-polarised): from 43 s (24 atoms, 36 k-points, 8 steps) to 12 min (120 atoms, 4 k-points, cell with vacuum, 14 steps) on 16 vCPUs, summing to 27 min.", "r²SCAN+U single point, 8 runs (spin-polarised): from 9 s (24 atoms, 60 k-points) to 5.6 min (120 atoms, 6 k-points, cell with vacuum) on 16 vCPUs, summing to 17 min.", "r²SCAN+U single point (24 atoms, 36 k-points, spin-polarised): 15 s on 4 vCPUs (AMD EPYC).", "r²SCAN+U single point (120 atoms, 42 k-points, spin-polarised, cell with vacuum): 22 min on 32 vCPUs (Intel Xeon).", "r²SCAN+U single point with band energies (120 atoms, 6 k-points, bands at 17 k-points, spin-polarised, cell with vacuum): 6.3 min on 16 vCPUs (AMD EPYC).", "r²SCAN+U single point with band energies (24 atoms, 3×3×3 k-mesh, bands at 1 k-point, spin-polarised): 30 s on 4 vCPUs (Intel Xeon).", "HSE06 single point with band energies, 2 runs (24 atoms, 3×3×3 k-mesh, bands at 4 k-points, spin-polarised): 33 to 41 s each on 16 vCPUs (AMD EPYC).", "PBEsol+U single point, 2 runs (24 atoms, 2×2×2 k-mesh, spin-polarised): 10 to 11 s each on 4 vCPUs (AMD EPYC).", "PBEsol+U search for the lowest filling of the orbitals (24 atoms, 2×2×2 k-mesh, spin-polarised, light settings): 10 s on 4 vCPUs (AMD EPYC).", "Together these used 30 vCPU-hours.", "These runs were for 4 cuts of its faces together."]}}